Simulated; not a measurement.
{"material": "amorphous SiO₂/largely crystalline HfO₂ with an oxide layer of Te, at 10.9×10¹⁴ cations/cm²", "family": "thinner and thicker dipole layers between amorphous silica and largely crystalline hafnia", "design": {"dopant": "Te", "codopant": null, "share": 50, "cations": 12}, "added_cations_1e14_per_cm2": {"Te": 10.88}, "method": "Learned potentials made this structure. NEP89 quenched the two films, and PET-MAD relaxed them, and then, with every mass set to 25 u, melted the middle of the stack at 5000 K, held it at 3200 K for 4.5 ps, cooled it to 1400 K in 9 ps and then to 100 K, and relaxed it. r²SCAN at 500 eV (PAW, Γ point, dipole correction) then relaxed it for up to 12 steps, towards 0.12 eV/Å. Atoms tagged 0 stayed where the potentials put them, and those tagged 2 moved as one body. The undoped stacks' and crystalline oxides' values were calculated beforehand in the DFT code, with the same PAW files. A threshold shift is the vacuum step of a blank, which is the same stack with a layer of HfO₂, less this stack's. The blank's layer has as many cations as this one. What HSE06 adds to the blank is taken from a blank with eight. No cell was tested for whether bonds still join the silica to the hafnia.", "check_against_measurements": "At this dose the method failed its check. With La, Al and Y, mean shifts from the blank were 0.37 V off, where predicting no shift gives 0.29, though the three came out in the measured order. From the stack with no layer, which wasn't the check's zero, they were 0.20 V off. The measured values were interpolated or scaled from other doses, and the other elements and quantities are unchecked at this one. No measured shift was compared for Te.", "limits": "There is no silicon channel, gate metal or fixed charge, and the layer was put at the interface by hand. The potentials have no explicit long-range electrostatics. PET-MAD's energies favour large dipoles more than r²SCAN's do, so it probably exaggerates differences between layers. The slab's free faces can set its gap. The melt's height is fixed by an assumed volume for each oxide, which the added thickness mostly repeats.", "note": "This is one small glass. Its step scatters from glass to glass by 0.6 to 1.2 V, depending on the layer, so only the mean of many is a prediction. A state's shares are as the DFT code divides it among the atoms, and another division would give other shares.", "zero_of_the_shifts": "The blank only adds HfO₂ to HfO₂, which should shift nothing, yet its vacuum step lies 0.41 ± 0.05 V from that of the stack with no layer, for an unknown cause. So the zero of these shifts is unsure by about that much, and those from the blank were mostly more negative than the measured ones.", "threshold_shift_of_all_cells_V": {"mean": -0.941, "standard_error": 0.08, "cells": 128, "mean_from_the_stack_with_no_layer": -0.531}, "r2SCAN": {"vacuum_step_hafnia_less_silica_eV": -0.888, "slab_gap_eV": 2.91, "highest_filled_state_shares": {"O": 0.74, "Si": 0.02, "Hf": 0.0, "Te": 0.24}, "lowest_empty_state_shares": {"O": 0.44, "Si": 0.0, "Hf": 0.04, "Te": 0.52}, "threshold_shift_V": -1.903, "largest_force_left_eV_per_angstrom": 0.942, "dopants": {"Te": {"effective_coordination_number": 3.46, "oxygen_bond_angstrom": 1.948, "share_of_its_oxygens_on_Si": 0.24, "share_of_its_oxygens_on_Hf": 0.44}}, "Si_O_Si_bridges": 44, "oxygens_on_one_Si": 8, "O_O_bonds": 0}, "structure_from_the_learned_potentials": {"cell_angstrom": [10.5, 10.5, 32.0], "elements": "O O O O O O Si O O O O Si O Si O O O O O O Si Si O O O Si O O Si Si O O Si O O O Si Si O O O Si O Si O Si O O O O O Si Si Si O O Si Si O Si O Si O Si O O O Si O O O Si O Hf Hf O O Hf O Hf Hf O O Hf O O Hf O O O O O Hf Hf Hf O O O O O O Hf O Hf O O O Hf O Hf O Hf Hf Hf O O Hf O O O O O O Hf O O O O O O O O Hf O O O Hf Hf O O Hf Hf O O Te O O O O Te O Te O O O O O O Te O O O O O O Te Te Te Te O Te Te O O Te O O O Te O", "tags": "011100101001001010101011100101000010110010110100011001110010010011011101122211221122222221111111222122221222111221111121211112221121122121222111111111111111111111111111111111111111", "positions_angstrom": [[5.513, 0.102, 5.609], [9.784, 0.609, 9.92], [10.47, 6.397, 12.213], [6.173, 7.028, 10.391], [1.048, 9.253, 6.372], [4.401, 6.578, 8.497], [4.336, 3.359, 9.717], [0.268, 1.223, 5.568], [7.523, 4.323, 17.873], [9.171, 1.807, 7.554], [7.974, 6.078, 5.44], [4.258, 5.112, 16.306], [6.774, 4.021, 6.418], [9.333, 6.546, 8.181], [8.27, 0.38, 12.017], [2.059, 8.61, 8.686], [9.625, 8.782, 11.266], [5.366, 3.629, 8.5], [9.336, 6.631, 9.807], [2.837, 3.448, 9.059], [5.108, 7.692, 9.401], [8.251, 4.642, 6.218], [4.588, 4.196, 11.083], [7.939, 6.875, 12.161], [4.404, 1.868, 10.51], [6.03, 10.327, 8.623], [4.247, 4.987, 6.455], [6.481, 0.135, 10.127], [10.263, 1.562, 8.706], [2.523, 8.784, 10.196], [8.074, 7.434, 7.627], [4.642, 2.486, 6.201], [9.298, 1.867, 5.934], [9.106, 3.44, 5.496], [0.421, 0.416, 12.297], [2.879, 0.58, 6.108], [6.729, 0.002, 11.722], [1.495, 6.179, 11.657], [4.71, 0.629, 8.082], [7.489, 8.835, 5.513], [3.052, 1.108, 12.815], [4.408, 0.924, 6.492], [1.825, 7.645, 11.079], [1.872, 0.932, 11.711], [7.22, 0.104, 7.569], [3.859, 6.335, 13.654], [5.75, 8.758, 8.386], [9.016, 5.047, 7.608], [2.831, 7.26, 6.552], [1.676, 2.449, 11.189], [2.214, 10.295, 10.632], [1.318, 0.357, 6.488], [1.547, 7.996, 7.279], [1.51, 3.522, 9.986], [2.649, 5.755, 12.711], [1.378, 5.026, 10.535], [7.268, 7.373, 6.193], [4.265, 6.544, 6.875], [6.413, 8.998, 12.212], [5.257, 3.793, 6.887], [1.049, 0.831, 8.025], [6.406, 7.401, 11.945], [5.643, 7.14, 6.233], [7.098, 10.354, 5.958], [2.448, 3.618, 19.091], [4.104, 8.532, 10.351], [0.276, 7.023, 7.561], [9.655, 10.397, 11.37], [4.35, 5.15, 14.674], [0.188, 3.048, 9.208], [8.124, 0.929, 5.296], [9.323, 7.182, 11.343], [2.185, 2.135, 22.7], [0.32, 1.966, 26.274], [0.321, 7.221, 26.272], [5.573, 3.12, 26.695], [8.925, 10.126, 22.941], [5.553, 3.742, 21.404], [9.074, 8.371, 26.696], [9.072, 9.806, 25.168], [0.399, 1.061, 22.607], [5.668, 4.847, 23.087], [2.066, 8.369, 26.698], [7.32, 7.223, 26.277], [7.32, 0.717, 24.687], [3.82, 0.717, 24.685], [2.071, 4.555, 25.175], [5.571, 8.37, 26.704], [9.071, 5.929, 26.645], [5.637, 10.086, 23.032], [5.575, 2.147, 22.825], [1.953, 4.811, 22.988], [5.384, 8.741, 21.4], [2.084, 8.915, 21.329], [7.206, 0.964, 22.508], [6.842, 5.405, 20.862], [7.324, 3.443, 24.88], [3.821, 5.968, 24.69], [0.324, 5.96, 24.692], [9.208, 7.304, 22.863], [0.322, 3.434, 24.883], [3.82, 7.219, 26.276], [5.568, 0.679, 26.642], [2.07, 9.804, 25.167], [0.36, 2.616, 21.174], [0.321, 8.684, 24.874], [2.074, 5.927, 26.646], [5.572, 4.56, 25.171], [9.512, 4.198, 16.213], [3.867, 1.005, 22.577], [0.351, 10.235, 21.181], [5.57, 9.808, 25.173], [9.074, 4.558, 25.174], [7.322, 6.4, 22.625], [7.255, 2.544, 21.001], [2.031, 7.408, 22.896], [2.203, 3.626, 21.231], [4.706, 10.215, 18.202], [2.069, 3.116, 26.703], [7.337, 5.688, 14.978], [3.821, 3.442, 24.886], [3.958, 2.405, 20.881], [9.384, 0.201, 14.632], [3.738, 6.296, 22.632], [5.45, 6.008, 17.003], [9.07, 0.676, 26.64], [3.822, 8.691, 24.887], [0.32, 0.71, 24.689], [5.472, 7.352, 22.902], [3.828, 10.132, 21.171], [7.32, 5.969, 24.692], [8.719, 9.281, 19.434], [9.286, 8.812, 21.365], [9.071, 3.118, 26.7], [5.569, 5.928, 26.645], [9.08, 4.799, 22.88], [7.321, 1.973, 26.27], [0.398, 6.253, 22.521], [7.32, 8.691, 24.886], [2.069, 0.674, 26.639], [3.82, 1.969, 26.271], [6.899, 5.869, 18.82], [6.027, 8.054, 19.409], [9.006, 2.1, 22.651], [6.753, 7.249, 15.757], [4.265, 3.563, 16.775], [7.522, 2.975, 14.616], [0.41, 7.694, 21.006], [6.594, 10.457, 20.632], [4.09, 2.852, 18.603], [0.737, 7.088, 17.956], [9.325, 9.499, 16.153], [5.846, 1.032, 12.602], [0.771, 5.198, 20.646], [9.534, 2.875, 18.914], [2.082, 10.126, 23.057], [3.221, 7.511, 14.548], [2.794, 5.674, 16.751], [0.437, 1.392, 14.85], [10.323, 2.879, 13.915], [3.115, 8.307, 16.962], [7.619, 7.329, 17.425], [3.721, 7.621, 21.047], [0.659, 9.198, 16.021], [8.539, 8.169, 15.061], [1.809, 7.215, 16.089], [4.539, 2.422, 12.363], [8.597, 2.818, 17.317], [8.757, 4.274, 14.38], [3.818, 4.897, 21.247], [0.093, 5.49, 18.771], [6.946, 9.65, 18.89], [5.227, 6.779, 12.867], [5.326, 4.129, 19.27], [2.906, 10.034, 17.82], [2.081, 9.342, 19.303], [10.408, 1.671, 16.633], [8.937, 6.138, 19.413], [9.055, 3.464, 21.211], [7.367, 8.107, 21.531]]}, "structure_after_r2SCAN": {"cell_angstrom": [10.5, 10.5, 32.0], "elements": "O O O O O O Si O O O O Si O Si O O O O O O Si Si O O O Si O O Si Si O O Si O O O Si Si O O O Si O Si O Si O O O O O Si Si Si O O Si Si O Si O Si O Si O O O Si O O O Si O Hf Hf O O Hf O Hf Hf O O Hf O O Hf O O O O O Hf Hf Hf O O O O O O Hf O Hf O O O Hf O Hf O Hf Hf Hf O O Hf O O O O O O Hf O O O O O O O O Hf O O O Hf Hf O O Hf Hf O O Te O O O O Te O Te O O O O O O Te O O O O O O Te Te Te Te O Te Te O O Te O O O Te O", "tags": "011100101001001010101011100101000010110010110100011001110010010011011101122211221122222221111111222122221222111221111121211112221121122121222111111111111111111111111111111111111111", "positions_angstrom": [[5.513, 0.102, 5.609], [9.768, 0.625, 9.922], [10.483, 6.408, 12.224], [6.171, 7.045, 10.398], [1.048, 9.253, 6.372], [4.401, 6.578, 8.497], [4.334, 3.335, 9.712], [0.268, 1.223, 5.568], [7.593, 4.658, 18.002], [9.171, 1.807, 7.554], [7.974, 6.078, 5.44], [4.153, 5.489, 16.444], [6.774, 4.021, 6.418], [9.333, 6.546, 8.181], [8.281, 0.344, 12.043], [2.059, 8.61, 8.686], [9.671, 8.788, 11.223], [5.366, 3.629, 8.5], [9.351, 6.625, 9.802], [2.837, 3.448, 9.059], [5.106, 7.698, 9.405], [8.251, 4.642, 6.218], [4.593, 4.154, 11.09], [7.971, 6.924, 12.144], [4.389, 1.841, 10.497], [6.03, 10.327, 8.623], [4.247, 4.987, 6.455], [6.505, 0.145, 10.117], [10.263, 1.562, 8.706], [2.515, 8.777, 10.2], [8.074, 7.434, 7.627], [4.642, 2.486, 6.201], [9.298, 1.867, 5.934], [9.106, 3.44, 5.496], [0.397, 0.432, 12.321], [2.879, 0.58, 6.108], [6.738, 0.01, 11.715], [1.522, 6.186, 11.705], [4.71, 0.629, 8.082], [7.489, 8.835, 5.513], [3.072, 1.062, 12.801], [4.408, 0.924, 6.492], [1.82, 7.625, 11.055], [1.857, 0.904, 11.739], [7.22, 0.104, 7.569], [3.897, 6.498, 13.71], [5.75, 8.758, 8.386], [9.016, 5.047, 7.608], [2.831, 7.26, 6.552], [1.698, 2.426, 11.21], [2.174, 10.275, 10.643], [1.318, 0.357, 6.488], [1.547, 7.996, 7.279], [1.522, 3.51, 10.014], [2.672, 5.864, 12.788], [1.421, 4.994, 10.616], [7.268, 7.373, 6.193], [4.265, 6.544, 6.875], [6.377, 9.019, 12.209], [5.257, 3.793, 6.887], [1.049, 0.831, 8.025], [6.427, 7.415, 11.954], [5.643, 7.14, 6.233], [7.098, 10.354, 5.958], [2.526, 4.083, 19.342], [4.098, 8.546, 10.342], [0.276, 7.023, 7.561], [9.666, 10.398, 11.371], [4.274, 5.345, 14.822], [0.202, 3.042, 9.222], [8.124, 0.929, 5.296], [9.356, 7.195, 11.333], [2.221, 2.637, 22.911], [0.373, 2.495, 26.474], [0.374, 7.75, 26.473], [5.626, 3.648, 26.896], [9.0, 10.647, 23.099], [5.618, 4.245, 21.614], [9.127, 8.9, 26.897], [9.124, 10.335, 25.369], [0.443, 1.512, 22.797], [5.747, 5.38, 23.278], [2.119, 8.898, 26.899], [7.373, 7.752, 26.478], [7.373, 1.246, 24.888], [3.873, 1.246, 24.886], [2.124, 5.084, 25.376], [5.624, 8.899, 26.905], [9.124, 6.458, 26.846], [5.684, 10.62, 23.216], [5.629, 2.672, 23.054], [2.025, 5.332, 23.215], [5.425, 9.263, 21.574], [2.136, 9.4, 21.476], [7.258, 1.493, 22.729], [6.946, 5.899, 21.037], [7.377, 3.972, 25.081], [3.874, 6.497, 24.891], [0.377, 6.489, 24.893], [9.254, 7.806, 23.034], [0.375, 3.963, 25.084], [3.873, 7.748, 26.477], [5.621, 1.208, 26.843], [2.123, 10.333, 25.368], [0.376, 3.028, 21.351], [0.374, 9.213, 25.074], [2.126, 6.456, 26.847], [5.625, 5.088, 25.372], [9.7, 4.888, 16.31], [3.912, 1.512, 22.772], [0.413, 10.71, 21.331], [5.623, 10.336, 25.373], [9.127, 5.086, 25.375], [7.349, 6.933, 22.819], [7.345, 3.047, 21.241], [2.082, 7.94, 23.076], [2.231, 4.13, 21.463], [4.663, 10.664, 18.176], [2.122, 3.645, 26.904], [7.377, 6.077, 15.108], [3.874, 3.971, 25.087], [4.031, 2.905, 21.112], [9.27, 0.734, 14.98], [3.787, 6.81, 22.828], [5.432, 6.342, 17.065], [9.123, 1.205, 26.841], [3.875, 9.22, 25.088], [0.373, 1.239, 24.889], [5.518, 7.884, 23.095], [3.855, 10.647, 21.342], [7.373, 6.498, 24.893], [8.714, 9.805, 19.614], [9.331, 9.303, 21.528], [9.124, 3.647, 26.901], [5.622, 6.457, 26.846], [9.149, 5.285, 23.086], [7.374, 2.502, 26.47], [0.46, 6.772, 22.721], [7.373, 9.22, 25.086], [2.122, 1.203, 26.84], [3.873, 2.498, 26.472], [7.004, 6.223, 18.963], [6.02, 8.622, 19.612], [9.072, 2.642, 22.948], [6.662, 7.584, 15.892], [4.174, 3.977, 17.024], [7.844, 3.379, 15.424], [0.448, 8.168, 21.165], [6.598, 11.005, 20.785], [4.145, 3.316, 18.838], [0.327, 7.645, 17.42], [9.465, 9.726, 16.259], [5.904, 1.116, 12.555], [0.719, 5.593, 20.965], [10.059, 4.064, 18.76], [2.126, 10.634, 23.237], [3.413, 7.796, 14.485], [2.714, 6.132, 16.851], [0.421, 1.806, 14.919], [10.212, 3.286, 13.993], [3.044, 8.698, 16.944], [7.48, 7.756, 17.568], [3.778, 8.113, 21.241], [0.773, 9.644, 15.646], [8.438, 8.598, 15.178], [1.738, 7.629, 16.009], [4.502, 2.402, 12.341], [8.858, 3.389, 17.401], [8.809, 4.721, 14.606], [3.873, 5.387, 21.466], [0.218, 5.986, 18.9], [6.95, 10.172, 19.072], [5.304, 6.723, 12.876], [5.407, 4.599, 19.464], [2.872, 10.371, 17.876], [2.167, 9.651, 19.421], [10.722, 2.36, 16.677], [9.011, 6.585, 19.402], [9.148, 3.995, 21.534], [7.411, 8.648, 21.736]]}, "run_times": ["melt and quench of 2 cells with the learned potential PET-MAD, 64 runs (180 atoms): 2,871 to 10,060 s each on 4 vCPUs (AMD EPYC, Intel Xeon).", "r²SCAN relaxation, 128 runs (180 atoms): 181 to 1,734 s each on 16 vCPUs (AMD EPYC, Intel Xeon).", "HSE06 single point, 4 runs (180 atoms): 1,315 to 2,470 s each on 16 vCPUs (Intel Xeon)."]}